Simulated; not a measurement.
{"formula": "YMnInSe3", "space_group": "Cmcm", "property": "orbital make-up of the electronic states", "method": {"name": "r²SCAN+rVV10, with Löwdin's projections of the states", "program": "our DFT code", "known_error": "In our tests on 61 crystals, our DFT code and VASP agreed within 0.05 eV on a centre and 1 point on a share nine times in ten, but another choice of orbitals often changes a share by 10 to 60% of itself, and typically moves a centre by 0.1 eV, or by 0.3 for an early metal's d and 0.7 for a metal's p."}, "notes": ["Our DFT code projects the states on free atoms' orbitals, made orthogonal by Löwdin's method, and our own script averages over energy, so counts and shares are approximate.", "A shell's centre is the mean energy of the middle 80% of its filled states, over all its element's atoms, and its marks are the means around their 10% and 90% points. Its count includes its share of the bonds, so a formally empty shell has one too.", "Energies are from the valence-band top, and states are counted down to −12 eV, or −17 for Y 4d, In 5s, In 5p and Se 4p. A shell may have gaps between its marks, so its centre is a mean and needn't be a level. Weight in a distant band can pull a mark far out, and the centre too.", "The shares of the highest filled and the lowest empty state are means over any states that are degenerate with them. Those within 0.3 eV can differ, since a flatter band nearby can outweigh that state.", "The rest of the states lies in shells that aren't named, such as most elements' outer s, or in no orbital, as between the atoms. Most metals' empty p shells aren't projected on, so their neighbours' counts and shares take in part of that weight.", "The d shell of Y is wide enough to take in part of the neighbours' states, so its weight in the filled states can be too high.", "These states are calculated without spin–orbit coupling, which would split In 5p and Se 4p.", "The remaining notes are on the crystal's structure and ground state.", "Without a U, the gap in r²SCAN+rVV10 of a compound with moments on an open d shell can be several times too narrow.", "r²SCAN+rVV10 can choose the wrong magnetic order, or give one to a crystal that really has none."], "structure": {"cell": {"a": 4.108, "b": 14.077, "c": 10.986}, "sites": [["Y", "4a", 0, 0, 0], ["Mn", "4c", 0, 0.4548, 0.25], ["In", "4c", 0, 0.7464, 0.25], ["Se", "4c", 0, 0.063, 0.25], ["Se", "8f", 0, 0.3651, 0.0561]], "relaxed_in": "r²SCAN+rVV10", "starting_structure": "a calculated one from the Alexandria database"}, "values": {"filled_shells": {"Y 4d": {"electrons_per_atom": 1.9, "centre_eV": null, "lower_mark_eV": null, "upper_mark_eV": -1.1}, "Mn 3d": {"electrons_per_atom": 5.3, "centre_eV": -3.01, "lower_mark_eV": -4.2, "upper_mark_eV": -1.1}, "In 5s": {"electrons_per_atom": 1.9, "centre_eV": -3.06, "lower_mark_eV": -5.3, "upper_mark_eV": -0.6}, "In 5p": {"electrons_per_atom": 0.9, "centre_eV": null, "lower_mark_eV": null, "upper_mark_eV": -1.5}, "Se 4p": {"electrons_per_atom": 4.7, "centre_eV": -2.6, "lower_mark_eV": -4.5, "upper_mark_eV": -0.9}}, "shares_within_0.3_eV_of_the_valence_band_top_percent": {"Se 4p": 58, "In 5s": 22, "Mn 3d": 13, "Y 4d": 3, "In 5p": 1, "the rest": 3}, "shares_within_0.3_eV_of_the_conduction_band_bottom_percent": {"Mn 3d": 43, "Y 4d": 35, "Se 4p": 8, "In 5p": 7, "the rest": 7}, "shares_of_the_highest_filled_state_percent": {"Se 4p": 62, "In 5s": 23, "Mn 3d": 10, "Y 4d": 1, "In 5p": 1, "the rest": 3}, "shares_of_the_lowest_empty_state_percent": {"Y 4d": 35, "Mn 3d": 34, "In 5p": 14, "Se 4p": 7, "the rest": 9}}, "ground_state": {"method": "r²SCAN+rVV10", "program": "our DFT code", "energy_above_hull_meV_per_atom": 64, "magnetic_order": "antiferromagnetic"}, "notes_on_the_results": {"notes": ["Part of Y 4d lies far down, among the s bands, which pull its lower mark down to −11.2 eV, and can pull its centre too, which comes out at −3.42 eV, so neither is given as a value.", "Part of In 5p lies far down, among the s bands, which pull its lower mark down to −12.7 eV, and can pull its centre too, which comes out at −4.48 eV, so neither is given as a value."]}, "run_times": {"this_property": ["Our DFT code, r²SCAN+rVV10 single point with density of states (24 atoms, 48 k-points, 280-point k-mesh for the density of states, spin-polarised): 2.5 min on 16 vCPUs (AMD EPYC)."]}}